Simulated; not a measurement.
{"formula": "SOF2", "space_group": "P2_1/c", "property": "band gap", "method": {"name": "HSE06, without phonons or spin–orbit coupling, but for the values that name the coupling", "program": "dft", "known_error": "In our tests on crystals of molecules or rare-gas atoms, HSE06's gap was 2 to 4.6 eV narrower than our G₀W₀'s and 3.8 narrower than one measured band gap, though 0.3 above one edge of absorption."}, "notes": ["HSE06's band edges were sought on its k-mesh, at points where the ground state's bands lie at or near their edges, and where its own levels pointed to a narrower gap. So a place that symmetry doesn't fix is usually taken from those bands, and is only rough.", "Coordinates of k are in the reciprocal axes of the conventional cell."], "values": {"band_gap_eV": 6.91, "gap_type": "indirect", "valence_top_at": "Γ", "conduction_bottom_at": "near k = (0.11, 0.38, 0.36)", "least_direct_gap_eV": 6.95, "least_direct_gap_at": "Γ", "band_gap_with_spin_orbit_eV": 6.91}, "structure": {"cell": {"a": 5.146, "b": 6.689, "c": 13.97, "beta": 98.48}, "sites": [["S", "4e", 0.0393, 0.2352, 0.347], ["S", "4e", 0.4473, 0.1688, 0.1345], ["O", "4e", 0.0083, 0.7044, 0.2556], ["O", "4e", 0.4692, 0.5315, 0.6709], ["F", "4e", 0.1654, 0.5934, 0.11], ["F", "4e", 0.1828, 0.1696, 0.0575], ["F", "4e", 0.2819, 0.0928, 0.3855], ["F", "4e", 0.3698, 0.6767, 0.4486]], "relaxed_in": "r²SCAN+rVV10", "starting_structure": "a calculated one from the Materials Project"}, "ground_state": {"method": "r²SCAN+rVV10", "program": "dft", "energy_above_hull_meV_per_atom": 0, "band_gap_eV": 5.63, "magnetic_order": "none"}, "notes_on_the_results": {"notes": ["Spin–orbit coupling doesn't change the gap in r²SCAN on this structure, and so is taken not to change HSE06's.", "The remaining notes are on the crystal's structure and ground state.", "An estimate puts this formula's other structure higher. It rests on a stored DFT result in the DFT code's r²SCAN+D4, shifted by a fit to the scale of the DFT code's r²SCAN+rVV10. Only the shift depends on a structure that a learned potential relaxed."]}, "run_times": {"this_property": ["HSE06 single point with band energies (32 atoms, 18 k-points, bands at 7 k-points): 47 s on 16 vCPUs (Intel Xeon).", "r²SCAN single point (32 atoms, 24 k-points): 19 s on 4 vCPUs (Intel Xeon).", "r²SCAN single point (32 atoms, 84 k-points): 11 s on 16 vCPUs (AMD EPYC).", "r²SCAN single point with band energies, 2 runs (32 atoms, 24 k-points): 8 s (bands at 20 k-points) and 11 s (bands at 61 k-points) on 16 vCPUs (AMD EPYC).", "r²SCAN+SOC single point with band energies (32 atoms, 24 k-points, with a search for the band edges over many further k-points): 41 s on 16 vCPUs (Intel Xeon).", "Together these used 33 vCPU-minutes.", "Of these, the runs added for a study of the band edges with spin–orbit coupling (methods run: r²SCAN, r²SCAN+SOC) used 20 vCPU-minutes.", "A calculation may also rest on runs that weren't added for it."]}}